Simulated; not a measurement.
{"formula": "SiP2O7", "space_group": "P2_1/c", "property": "Bader charges", "method": {"name": "r²SCAN, with Bader's analysis of the density", "program": "our DFT code", "known_error": "In our tests on over 100 crystals, our DFT code's and VASP's mean charges of an element differed by 0.01 e in the median, and by about 0.3 e at most, in perchlorates, where our DFT code's match a calculation with all the electrons."}, "notes": ["A Bader charge is not an oxidation state: in a salt it's usually smaller, and in an alloy it also counts how the atoms share the space.", "Our own script averages the atoms' charges, and gives any maximum of the density on a bond between two like atoms of a non-metal or metalloid to those atoms.", "The remaining notes are on the crystal's structure and ground state.", "The gap in r²SCAN is typically 20 to 30% too narrow, by our tests."], "structure": {"cell": {"a": 4.729, "b": 12.032, "c": 9.079, "beta": 122.56}, "sites": [["Si", "4e", 0.068, 0.1494, 0.3467], ["P", "4e", 0.3308, 0.6974, 0.5525], ["P", "4e", 0.505, 0.5182, 0.804], ["O", "4e", 0.046, 0.7372, 0.5696], ["O", "4e", 0.1802, 0.0361, 0.262], ["O", "4e", 0.2187, 0.5646, 0.1421], ["O", "4e", 0.2436, 0.6874, 0.3672], ["O", "4e", 0.3515, 0.2363, 0.3358], ["O", "4e", 0.3877, 0.1108, 0.5631], ["O", "4e", 0.417, 0.5731, 0.6256]], "relaxed_in": "r²SCAN", "starting_structure": "a measured one from the Crystallography Open Database"}, "values": {"mean_charges_e": {"Si": 3.4, "P": 3.93, "O": -1.61}, "mean_basin_volumes_Å3": {"Si": 2.4, "P": 2.7, "O": 14.3}}, "ground_state": {"method": "r²SCAN", "program": "our DFT code", "energy_above_hull_meV_per_atom": 0, "magnetic_order": "none"}, "run_times": {"this_property": ["Our DFT code, r²SCAN single point with Bader charges (40 atoms, 105 k-points): 32 s on 16 vCPUs (AMD EPYC)."]}}